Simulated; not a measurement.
{"formula": "CaTe", "space_group": "Fm-3m", "property": "relaxed structure and ground state", "method": {"name": "r²SCAN+D3", "program": "dft", "in_general": "The crystal is relaxed with density functional theory in a plane-wave PAW code, using r²SCAN+D3, with spin. That is r²SCAN, a meta-GGA functional, with the D3(BJ) correction for dispersion forces. DFT starts from a learned potential's guess (PET-MAD or PET-OMat) where that lies near the starting structure, and from the starting structure too where the guess goes far. A few collinear magnetic orders are tried wherever a moment survives, and the relaxation keeps the starting symmetry unless such an order lowers it. All this is at 0 K, for perfectly ordered crystals, without zero-point energy, spin–orbit coupling or a Hubbard U. D3 adds an attraction between pairs of atoms, whose strength goes by their elements and their numbers of neighbours. It is used with Becke–Johnson damping and without its three-body term. D4 has one, but its pair terms differ too, since they depend on charges and have other fitted numbers. In the binding between layers, chains or molecules, that difference outweighed the triples in about half of 38 crystals that we compared. For some elements the pairs' strength can change abruptly with the number of neighbours, which put steps of up to 75 meV per atom in the energies of their measured crystals as we scaled the cells. Such steps turned up with Cr, Mn, Fe, Co, Ni, Ge, Mo, Tc, Ru, Pd, In, Sn, W, Re, Tl and Pb, though seldom with some of them.", "caveats": ["Spin–orbit coupling, which is left out, may narrow this gap. In our tests on 257 tellurides, pooled over methods from PBE and r²SCAN to hybrids and G₀W₀, it took 0.2 eV off the gap in the median, and up to 0.6."]}, "structure": {"cell": {"a": 6.336}, "sites": [["Ca", "4a", 0, 0, 0], ["Te", "4b", 0.5, 0.5, 0.5]], "relaxed_in": "r²SCAN+D3", "starting_structure": "a measured one from the Crystallography Open Database", "before_relaxation": {"space_group": "Fm-3m", "cell": {"a": 6.345}, "sites": [["Ca", "4a", 0, 0, 0], ["Te", "4b", 0.5, 0.5, 0.5]]}}, "values": {"volume_Å3_per_atom": 31.8, "density_g_per_cm3": 4.38, "formation_energy_eV_per_atom": -1.95, "band_gap_eV": 1.9, "least_direct_gap_eV": 3.03, "magnetic_order": "none"}, "measured": ["Measured at an unlisted temperature: a = 6.345 Å (Wyckoff, Crystal Structures, volume 1, 1963; COD 9008608). The relaxed volume is 0.4% smaller."], "notes_on_the_results": {"notes": ["Relaxed CaTe: space group Fm-3m, 2 atoms in the primitive cell, 31.80 Å³ per atom, 4.38 g/cm³", "Neighbours: Ca has 6 Te at 3.17 Å [CaTe₆ octahedron]. Te has 6 Ca at 3.17 Å.", "Formation energy: −1.950 eV per atom, from fcc Ca (space group Fm-3m) and trigonal Te (space group P3_121).", "Magnetism: no moments survive from a start with parallel spins.", "Band gap (r²SCAN+D3): 1.90 eV, indirect, from Γ to X. The least direct gap is 3.03 eV, at X. Spin–orbit coupling, which is left out, may narrow this gap. In our tests on 257 tellurides, pooled over methods from PBE and r²SCAN to hybrids and G₀W₀, it took 0.2 eV off the gap in the median, and up to 0.6."]}, "run_times": {"this_calculation": ["r²SCAN+D3 single point, 2 runs (2 atoms): 2 s (9×9×9 k-mesh) and 3 s (5×5×5 k-mesh, spin-polarised) on 4 vCPUs (AMD EPYC).", "r²SCAN+D3 relaxation (2 atoms, 5×5×5 k-mesh, 4 steps): 2 s on 4 vCPUs (AMD EPYC).", "r²SCAN+D3 single point with band energies, 4 runs (2 atoms, 5×5×5 k-mesh): from 1 s (bands at 48 k-points) to 1 s (bands at 4 k-points) on 4 vCPUs (AMD EPYC), summing to 4 s.", "s-dftd3, D3 dispersion energies at several volumes (2 atoms): 2 s on 4 vCPUs (AMD EPYC).", "Together these used 52 vCPU-seconds."]}}